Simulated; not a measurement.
{"formula": "Cu2ZnSnTe2Se2", "space_group": "C2", "property": "lattice thermal conductivity", "of": {"temperature_K": 600}, "method": {"name": "the phonons' Boltzmann equation with three-phonon, four-phonon and isotope scattering but none by electrons, and wave-like tunnelling between branches, on forces from r²SCAN+rVV10", "program": "The DFT code, phono3py 4.13 and FourPhonon 1.3, with our own scripts for the force constants", "known_error": "In our tests near 300 K, some in PBEsol, crystals that were too anharmonic for this method or had imaginary modes came out at 0.3 to 4 times the measured value."}, "notes": ["Te and Se are ordered here on sites with like surroundings, over which a real sample may mix them at random. The conductivity is the ordered model's. Scattering by disorder is left out, so the disordered alloy's may be several times lower, above all where it mixes unlike masses.", "The supercells' electrons are smeared by 0.2 eV, which weakens any anomaly that comes from the Fermi surface.", "Wavevectors q are in the reciprocal axes of the conventional cell.", "The values leave out spin–orbit coupling.", "The remaining notes are on the crystal's structure and ground state.", "r²SCAN+rVV10 puts Cu's and Ag's filled d levels too high, so such a compound's gap is typically 0.6 to 1.1 eV too narrow, and can close."], "caution": "Some of these results are doubtful; see the notes after them.", "values": {"conductivity_W_per_m_K": null}, "structure": {"cell": {"a": 13.128, "b": 5.882, "c": 5.869, "beta": 116.36}, "sites": [["Cu", "4c", 0.25, 0, 0.2766], ["Zn", "2a", 0, 0.5186, 0], ["Sn", "2b", 0, 0.9775, 0.5], ["Te", "4c", 0.1383, 0.2591, 0.8968], ["Se", "4c", 0.1333, 0.7389, 0.3715]], "relaxed_in": "r²SCAN+rVV10", "starting_structure": "a calculated one from the Open Quantum Materials Database"}, "ground_state": {"method": "r²SCAN+rVV10", "program": "dft", "energy_above_hull_meV_per_atom": 36, "magnetic_order": "none"}, "notes_on_the_results": {"notes": ["The conductivity isn't settled, since in displacements as large as thermal motion's at 600 K the cubic forces are 32.1% of the harmonic ones, and we trust force constants of the lattice at rest only up to 30%. Its phonons' widths are on average 4.9% of their frequencies. The fitted force constants give no imaginary phonon.", "The solution itself came to 3.10 W/(m K), as a mean over directions. That and the figures below may be far off, and count as no values. In our tests, crystals that were too anharmonic mostly came out at 0.4 to 0.9 times their measured conductivities, but CuI at 4 times. The force constants were fitted to the forces in 178 randomly displaced supercells, without the long-range forces of Born charges, which need a gap.", "By direction, the solution came to 3.03 W/(m K) along a, 3.16 along b and 3.22 along c, and its principal values are 2.91, 3.16 and 3.23. The lowest lies 11° from the normal to b and c.", "In r²SCAN+rVV10 the crystal has no gap, or one of under 0.1 eV. Heat that electrons carry, which is most of a good metal's, is left out, and so is their scattering of phonons. In our test, InAs, InSb and black phosphorus, whose calculated gaps are under 0.1 eV, came within 13% of their measured conductivities. Cu, TiC and θ-TaN came within 15% of the lattice's part in published calculations that have that scattering, but W was 4 times as high. Al was about 2 to 3.5 times as high as published even without it. TiN, HfN, TaC and NbC, which were checked for their high values, were 4 to 9 times as high as published lattice parts.", "The heat capacity is 1.62 MJ/(m³ K). In displacements as large as classical thermal motion's, the cubic forces are 32% of the harmonic ones. The strongest bonds set that figure, which says little of a loosely held atom. Over all the modes, most of which carry little heat, the phonons' widths are on average 4.9% of their frequencies, and would be 2.7% without four-phonon scattering. Four-phonon collisions make 24% of the scattering of those that carry the heat.", "Half of the heat is carried by phonons below 31 cm⁻¹, and nine tenths below 72, in a spectrum that reaches 229. Half is carried by free paths of over 61 nm, in modes that hold 0.60% of the heat capacity. Half is carried by phonons that are faster than 2.1 km/s, and half by those that live longer than 27 ps. These medians follow whichever modes still carry the heat, so more scattering can raise them.", "By frequency, 24% of the heat is carried below 20 cm⁻¹, and from there, in steps of 10 cm⁻¹, the shares are 22, 20, 14, 5, 4, 3, 2 and 2%, with 3% above 100. By branch, counted from the lowest at each wavevector, the first 6 carry 31, 26, 24, 2, 2 and 3%, and the other 18 together 13%.", "These are the 8 modes with the largest shares of the heat on this mesh of 1,210 wavevectors, each with its number of equivalent wavevectors, its frequency, speed and lifetime, and their joint share: branch 3 at q = (0, 1/11, 0), ×2, 19 cm⁻¹, 3.6 km/s, 94 ps, 2.5%; branch 3 at q = (1/5, 0, −1/11), ×2, 24 cm⁻¹, 3.9 km/s, 75 ps, 2.5%; branch 3 at q = (1/5, 0, 0), ×2, 21 cm⁻¹, 3.7 km/s, 87 ps, 2.5%; branch 3 at q = (0, 0, 1/11), ×2, 23 cm⁻¹, 3.9 km/s, 71 ps, 2.3%; branch 3 at q = (1/5, 1/11, −1/11), ×4, 33 cm⁻¹, 4.0 km/s, 38 ps, 2.2%; branch 3 at q = (1/5, 1/11, 0), ×4, 31 cm⁻¹, 3.9 km/s, 36 ps, 1.9%; branch 1 at q = (0, 0, 1/11), ×2, 10 cm⁻¹, 2.2 km/s, 170 ps, 1.9%; branch 1 at q = (1/5, 0, −1/11), ×2, 10 cm⁻¹, 2.1 km/s, 190 ps, 1.8%. The modes nearest Γ also stand for the longer waves that the mesh misses, so their shares, and those of the lowest frequencies, depend on the mesh. The four-phonon rates are sampled at random, so the lifetime and share of a mode that is scattered mostly that way can be far off.", "It would be 34% higher without four-phonon scattering, 1% higher with one isotope of each element, and 1% lower by relaxation times, which treat every collision as resisting the flow. Tunnelling between modes gives 5% of it, or 0.16 W/(m K), which is left out of the shares of the heat above. Our own correction for the longest sound waves, which phono3py's mesh samples poorly, gives 14% of the conductivity. In grains of 100 nm, whose walls scatter every phonon, it is 1.87 W/(m K), or 60% as much. That includes 0.16 W/(m K) of tunnelling, which was calculated again with the walls' scattering added to the modes' widths. Of the heat in those grains, tunnelling aside, half is carried below 41 cm⁻¹ and nine tenths below 88, and the lowest three branches carry 69%. With tunnelling, the conductivity within such a grain is 1.74 W/(m K) along a, 1.98 along b and 1.96 along c. Tunnelling isn't calculated again for the mean values without four-phonon scattering and with one isotope of each element, but is held at 0.16 W/(m K).", "By the fitted force constants, the lowest optical mode at Γ is 54 cm⁻¹, with 31% of its kinetic energy on Te, 27% on Cu, 16% on Se, 15% on Sn and 11% on Zn; and the lowest mode of the waves that double the cell, at q = (1/2, 1/2, 1/2), is 39 cm⁻¹, with 36% of its kinetic energy on Te, 25% on Cu, 18% on Se and 15% on Sn. Under 40 cm⁻¹ the fit can be off by tens of cm⁻¹, and can hide a weak instability. A mode can be low because its atoms are heavy, so these shares needn't show which atom is held most loosely.", "At 600 K its phonons are strongly damped. Heat then also shifts their frequencies, which is left out, and can change the value by a third or more.", "A separate calculation of its harmonic spectrum, by frozen waves, found no imaginary mode at its own wavevectors."]}, "run_times": {"this_property": ["Drawing of randomly displaced supercells: 1 s on 4 vCPUs (Intel Xeon).", "r²SCAN+rVV10 single point, 182 runs: from 14 s (32 atoms, 25 k-points) to 55 s (40 atoms, 4×4×4 k-mesh) on 16 vCPUs (AMD EPYC), summing to 86 min.", "phono3py and FourPhonon, phonon Boltzmann transport with three-phonon scattering and randomly sampled four-phonon processes, after a fit of force constants to given forces (8 atoms, 1,210 three-phonon q-points): 4.6 min on 16 vCPUs (AMD EPYC).", "Together these used 24 vCPU-hours."]}}